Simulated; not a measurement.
{"formula": "Cs2Au2VTe4", "space_group": "C222", "property": "orbital make-up of the electronic states", "method": {"name": "r²SCAN+rVV10, with Löwdin's projections of the states", "program": "our DFT code", "known_error": "In our tests on 61 crystals, our DFT code and VASP agreed within 0.05 eV on a centre and 1 point on a share nine times in ten, but another choice of orbitals often changes a share by 10 to 60% of itself, and typically moves a centre by 0.1 eV, or by 0.3 for an early metal's d and 0.7 for a metal's p."}, "notes": ["Our DFT code projects the states on free atoms' orbitals, made orthogonal by Löwdin's method, and our own script averages over energy, so counts and shares are approximate.", "A shell's centre is the mean energy of the middle 80% of its filled states, over all its element's atoms, and its marks are the means around their 10% and 90% points. Its count includes its share of the bonds, so a formally empty shell has one too.", "Energies are from the Fermi level, and states are counted down to −12 eV, or −17 for Cs 5p, V 3d, Te 5s and Te 5p. A shell may have gaps between its marks, so its centre is a mean and needn't be a level. Weight in a distant band can pull a mark far out, and the centre too.", "Densities of states are of both spins, and are converged to about 5%, except beside narrow peaks and in dips. Those at the Fermi level are averaged over about 0.1 eV, so beside a steep edge they take in its tail.", "The empty d shell of Cs isn't projected on, though those of Ca, Sr and Ba are. So the other atoms' figures take in part of that weight, and can read up to about a fifth higher than they would beside one of those three.", "The rest of the states lies in shells that aren't named, such as most elements' outer s, or in no orbital, as between the atoms. Most metals' empty p shells aren't projected on, so their neighbours' counts and shares take in part of that weight.", "These states are calculated without spin–orbit coupling, which would split Au 5d, Cs 5p and Te 5p.", "The remaining notes are on the crystal's structure and ground state.", "r²SCAN+rVV10 can give a metal moments that are too large, or that the real one lacks, and can choose the wrong order."], "caution": "The crystal's structure or ground state is in some doubt; see the notes after the results.", "values": {"filled_shells": {"Cs 5p": {"electrons_per_atom": 6.0, "centre_eV": -9.29, "lower_mark_eV": -9.5, "upper_mark_eV": -9.2}, "Au 5d": {"electrons_per_atom": 9.8, "centre_eV": -4.3, "lower_mark_eV": -5.3, "upper_mark_eV": -2.1}, "V 3d": {"electrons_per_atom": 3.8, "centre_eV": -1.8, "lower_mark_eV": -4.1, "upper_mark_eV": -0.2}, "Te 5s": {"electrons_per_atom": 1.8, "centre_eV": -11.56, "lower_mark_eV": -12.0, "upper_mark_eV": -8.2}, "Te 5p": {"electrons_per_atom": 4.7, "centre_eV": -2.86, "lower_mark_eV": -5.3, "upper_mark_eV": -0.9}}, "states_at_the_fermi_level_per_eV_per_atom": 0.3, "mean_states_per_eV_per_atom_in_ranges_from_the_fermi_level": {"−1.5 to 0 eV": 0.52, "−0.3 to 0 eV": 0.29, "0 to 0.3 eV": 0.35, "0 to 1.5 eV": 0.35}, "shares_at_the_fermi_level_percent": {"V 3d": 56, "Te 5p": 32, "Au 5d": 7, "Te 5s": 1, "the rest": 4}, "states_at_the_fermi_level_per_eV_per_atom_of_its_element": {"Au 5d": 0.094, "V 3d": 1.52, "Te 5s": 0.004, "Te 5p": 0.22}}, "structure": {"cell": {"a": 6.469, "b": 14.669, "c": 6.45}, "sites": [["Cs", "4k", 0.25, 0.25, 0.266], ["Au", "2a", 0, 0, 0], ["Au", "2c", 0.5, 0, 0.5], ["V", "2b", 0, 0.5, 0], ["Te", "8l", 0.2341, 0.397, 0.7677]], "relaxed_in": "r²SCAN+rVV10", "starting_structure": "a calculated one from the Open Quantum Materials Database"}, "ground_state": {"method": "r²SCAN+rVV10", "program": "our DFT code", "energy_above_hull_meV_per_atom": 69, "magnetic_order": "ferromagnetic", "kind_of_order_is_decided_in_this_method": false}, "notes_on_the_results": {"notes": ["Within 1.5 eV of the Fermi level the density of states, per eV and atom and averaged over about 0.1 eV, is highest (0.90) at −0.80 eV. It stays above half of that from −1.33 to −0.58 eV. Within 1.5 eV of the Fermi level it is lowest (0.047) at +0.45 eV.", "The remaining notes are on the crystal's structure and ground state.", "The magnetic order is undecided, since the lowest states are too close to rank with confidence."]}, "run_times": {"this_property": ["Our DFT code, r²SCAN+rVV10 single point with density of states (9 atoms, 6×6×6 k-mesh, 1,210-point k-mesh for the density of states, spin-polarised): 4.1 min on 16 vCPUs (Intel Xeon)."]}}